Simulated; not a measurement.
{"material": "Ag(001) on Mo₂C(111) (ζ-Fe₂N structure)", "family": "metal films on conducting carbides and nitrides", "design": {"metal": "Ag(001)", "substrate": "Mo2C(111)"}, "interface": "Ag(001) on Mo₂C(111) (ζ-Fe₂N structure)", "metal_structure": "fcc", "model": "A clean film on a clean face, at 0 K. It is strained to a common cell with at least six of its atoms to a layer, and never to a smaller one or a multiple of that, even where the two lattices match, so it usually meets the face at many different sites. The work of adhesion is the work to part them, or twice the metal's surface energy if that is less. The contact angle follows from it by the Young–Dupré equation.", "method": "r²SCAN+rVV10 with PAW at 450 eV, in the DFT code. The learned potential PET-MAD searched for the face's reconstruction and the film's placing, and DFT relaxed the lowest that it found, with the ceramic's lower half held and the film's outer layers rigid. There is no dipole correction. Each material's crystal and surface energy, and an insulator's band edges, were calculated once beforehand, and aren't among this design's timed runs.", "check_against_measurements": {"summary": "The work of adhesion was compared with published wetting, mostly read at second hand (Samsonov 1980, Xiao 1996, Nicholas 1998, Frage 2002, and others). Nearly all is of liquid drops, whose works were divided by 0.78, the median ratio of the liquids' measured tensions to the calculated surface energies. Only six pairs on these crystals were scored, too few for a verdict. Changes between Ag, Cu, Co and Ni on TiN were 0.89 J/m² off, against 1.68 for predicting none. The one change of substrate was 2.7 J/m² off, against a single doubtful angle for Co on ZrN, so the least change is supported only for a change of metal. On TiN and TiC, Ag, Cu, Co and Sn came out 0.5 to 1.2 J/m² too high. Pairs that reacted in the laboratory or were disputed were left out, though some are allowed here, such as Co on TiC. The angle was not scored, and the height is unchecked. Those six are all on the rock salt structure. Two that were found later, Cu on Mo₂C and Ag on Ti₂SnC, were missed by 0.1 and 0.2 J/m². The second was calculated to wet fully, so its value is just twice silver's surface energy. The other structures are unchecked, as are films of Sb, Bi and compounds.", "properties": {"work of adhesion": {"bar": "missed, with an error in a change of 1.30 J/m² where at most 0.45 was allowed, on 4 independent changes where 8 were needed", "least_change_taken_as_resolved": "1.5 J/m²"}}}, "caution": "Some of these results are doubtful; see the notes after them.", "work_of_adhesion_J_per_m2": 2.48, "work_to_part_J_per_m2": 2.48, "work_to_part_before_sides_relax_J_per_m2": 3.08, "work_to_part_by_PET_MAD_J_per_m2": 1.9, "contact_angle_degrees": 23, "metal_surface_energy_J_per_m2": 1.29, "ceramic_surface_energy_mean_of_both_faces_J_per_m2": 3.09, "first_layer_above_highest_ceramic_atom_angstrom": 1.36, "first_layer_to_nearest_ceramic_atom": {"Ag–Mo": {"least_angstrom": 2.72, "mean_angstrom": 2.87}, "Ag–C": {"least_angstrom": 2.33, "mean_angstrom": 2.89}}, "in_the_top_angstrom_of_a_cell_of_the_bare_face": "3 Mo and 2 C", "area_angstrom2": 98.0, "film_principal_strains": [0.0433, -0.0578], "angle_as_laid_between_film_shortest_in_plane_bond_and_face_shortest_repeat_degrees": 12.3, "k_mesh": [3, 2, 1], "crystals": ["Mo₂C is indexed in Pbcn, with a = 4.718 Å, b = 6.040 Å, c = 5.197 Å, as DFT relaxed it. It started from the Materials Project's entry mp-1552, which PET-MAD relaxed first."], "structure_relaxed_by_PET_MAD": {"cell_angstrom": [[3.848, 6.978, 0.0], [-10.191, 6.978, 0.0], [0.0, 0.0, 27.48]], "elements": ["Mo", "Mo", "Mo", "Mo", "Mo", "Mo", "C", "C", "C", "C", "Mo", "Mo", "Mo", "Mo", "C", "C", "C", "C", "Mo", "Mo", "Mo", "Mo", "Mo", "Mo", "Mo", "Mo", "Mo", "Mo", "Mo", "Mo", "C", "C", "C", "C", "Mo", "Mo", "Mo", "Mo", "C", "C", "C", "C", "Mo", "Mo", "Mo", "Mo", "Mo", "Mo", "Mo", "Mo", "Mo", "Mo", "Mo", "Mo", "C", "C", "C", "C", "Mo", "Mo", "Mo", "Mo", "C", "C", "C", "C", "Mo", "Mo", "Mo", "Mo", "Mo", "Mo", "Ag", "Ag", "Ag", "Ag", "Ag", "Ag", "Ag", "Ag", "Ag", "Ag", "Ag", "Ag", "Ag", "Ag", "Ag", "Ag", "Ag", "Ag", "Ag", "Ag", "Ag", "Ag", "Ag", "Ag", "Ag", "Ag", "Ag", "Ag", "Ag", "Ag", "Ag", "Ag", "Ag", "Ag", "Ag", "Ag", "Ag", "Ag", "Ag", "Ag", "Ag", "Ag", "Ag", "Ag", "Ag", "Ag", "Ag", "Ag"], "positions_angstrom": [[-7.443, 7.814, 5.5], [-0.423, 7.814, 5.5], [-4.638, 7.441, 6.064], [2.382, 7.441, 6.064], [-2.413, 5.487, 6.278], [-5.585, 12.465, 6.278], [-6.003, 9.079, 6.064], [-2.832, 2.102, 6.064], [2.575, 5.328, 6.086], [-4.445, 5.328, 6.086], [0.549, 5.262, 6.608], [-6.471, 5.262, 6.608], [-7.503, 10.36, 6.91], [-4.332, 3.382, 6.91], [0.608, 3.217, 6.891], [-2.564, 10.195, 6.891], [-0.928, 6.743, 7.039], [-7.948, 6.743, 7.039], [-4.608, 10.121, 7.264], [-1.436, 3.144, 7.264], [-9.464, 8.181, 7.472], [-2.444, 8.181, 7.472], [-6.464, 7.887, 8.03], [0.555, 7.887, 8.03], [2.688, 6.031, 8.271], [-4.332, 6.031, 8.271], [-1.433, 5.739, 8.809], [-4.605, 12.717, 8.809], [0.778, 3.809, 9.06], [-2.394, 10.786, 9.06], [-9.906, 7.17, 9.286], [-2.886, 7.17, 9.286], [-1.3, 3.682, 9.286], [-4.472, 10.659, 9.286], [-6.55, 10.526, 9.51], [-3.379, 3.549, 9.51], [-4.304, 8.644, 9.876], [-1.129, 1.664, 9.881], [-6.381, 8.483, 10.074], [0.642, 8.497, 10.085], [2.196, 4.976, 10.073], [-4.832, 4.973, 10.083], [-8.458, 8.355, 10.273], [-1.438, 8.356, 10.268], [0.756, 6.437, 10.549], [-6.264, 6.428, 10.588], [-6.535, 13.105, 11.051], [-3.376, 6.139, 11.042], [-1.203, 4.306, 11.31], [-4.357, 11.265, 11.329], [1.811, 3.955, 11.891], [-5.21, 3.957, 11.919], [-6.226, 9.009, 12.103], [0.794, 8.999, 12.12], [0.292, 5.389, 12.316], [-6.714, 5.363, 12.405], [-8.286, 8.902, 12.369], [-1.262, 8.903, 12.352], [-0.174, 1.797, 12.496], [-3.322, 8.781, 12.484], [-1.196, 6.875, 12.764], [-8.221, 6.855, 12.704], [3.812, 6.788, 13.179], [-3.236, 6.81, 13.148], [-4.83, 10.124, 13.168], [-1.645, 3.168, 13.151], [1.781, 6.625, 13.1], [-5.275, 6.678, 13.169], [-6.205, 11.694, 13.454], [-3.054, 4.733, 13.385], [-0.222, 4.362, 13.95], [-3.431, 11.269, 14.021], [-4.648, 5.783, 15.762], [-2.982, 8.292, 15.364], [-5.624, 9.132, 15.236], [-8.382, 9.288, 14.731], [-3.409, 13.795, 15.396], [-5.3, 11.882, 16.26], [-8.17, 11.894, 15.553], [-12.329, 9.773, 15.474], [-6.739, 14.421, 15.429], [-9.813, 14.336, 15.363], [-1.84, 5.79, 15.735], [-0.994, 10.087, 15.018], [-2.689, 4.266, 17.809], [-0.857, 8.484, 17.563], [-3.274, 7.135, 17.858], [-6.081, 7.032, 17.865], [-1.719, 11.123, 17.75], [-4.127, 9.789, 17.585], [-7.071, 9.814, 17.602], [-9.92, 10.017, 16.976], [-5.043, 14.422, 17.566], [-7.359, 12.704, 17.978], [-10.176, 12.623, 17.719], [-8.231, 15.377, 17.828], [-4.338, 5.701, 19.942], [-2.413, 9.19, 19.942], [-5.074, 8.608, 19.942], [-7.735, 8.027, 19.942], [-3.15, 12.097, 19.942], [-5.81, 11.515, 19.942], [-8.471, 10.934, 19.942], [-11.132, 10.352, 19.942], [-6.547, 14.423, 19.942], [-9.208, 13.841, 19.942], [-1.677, 6.282, 19.942], [0.247, 9.771, 19.942], [-2.639, 4.538, 21.98], [-0.715, 8.027, 21.98], [-3.376, 7.445, 21.98], [-6.036, 6.864, 21.98], [-1.451, 10.934, 21.98], [-4.112, 10.352, 21.98], [-6.772, 9.771, 21.98], [-9.433, 9.19, 21.98], [-4.848, 13.26, 21.98], [-7.509, 12.678, 21.98], [-10.17, 12.097, 21.98], [-8.246, 15.586, 21.98]]}, "structure_relaxed_by_DFT": {"cell_angstrom": [[3.848, 6.978, 0.0], [-10.191, 6.978, 0.0], [0.0, 0.0, 27.48]], "elements": ["Mo", "Mo", "Mo", "Mo", "Mo", "Mo", "C", "C", "C", "C", "Mo", "Mo", "Mo", "Mo", "C", "C", "C", "C", "Mo", "Mo", "Mo", "Mo", "Mo", "Mo", "Mo", "Mo", "Mo", "Mo", "Mo", "Mo", "C", "C", "C", "C", "Mo", "Mo", "Mo", "Mo", "C", "C", "C", "C", "Mo", "Mo", "Mo", "Mo", "Mo", "Mo", "Mo", "Mo", "Mo", "Mo", "Mo", "Mo", "C", "C", "C", "C", "Mo", "Mo", "Mo", "Mo", "C", "C", "C", "C", "Mo", "Mo", "Mo", "Mo", "Mo", "Mo", "Ag", "Ag", "Ag", "Ag", "Ag", "Ag", "Ag", "Ag", "Ag", "Ag", "Ag", "Ag", "Ag", "Ag", "Ag", "Ag", "Ag", "Ag", "Ag", "Ag", "Ag", "Ag", "Ag", "Ag", "Ag", "Ag", "Ag", "Ag", "Ag", "Ag", "Ag", "Ag", "Ag", "Ag", "Ag", "Ag", "Ag", "Ag", "Ag", "Ag", "Ag", "Ag", "Ag", "Ag", "Ag", "Ag", "Ag", "Ag"], "positions_angstrom": [[-7.443, 7.814, 5.5], [-0.423, 7.814, 5.5], [-4.638, 7.441, 6.064], [2.382, 7.441, 6.064], [-2.413, 5.487, 6.278], [-5.585, 12.465, 6.278], [-6.003, 9.079, 6.064], [-2.832, 2.102, 6.064], [2.575, 5.328, 6.086], [-4.445, 5.328, 6.086], [0.549, 5.262, 6.608], [-6.471, 5.262, 6.608], [-7.503, 10.36, 6.91], [-4.332, 3.382, 6.91], [0.608, 3.217, 6.891], [-2.564, 10.195, 6.891], [-0.928, 6.743, 7.039], [-7.948, 6.743, 7.039], [-4.608, 10.121, 7.264], [-1.436, 3.144, 7.264], [-9.464, 8.181, 7.472], [-2.444, 8.181, 7.472], [-6.464, 7.887, 8.03], [0.555, 7.887, 8.03], [2.688, 6.031, 8.271], [-4.332, 6.031, 8.271], [-1.433, 5.739, 8.809], [-4.605, 12.717, 8.809], [0.778, 3.809, 9.06], [-2.394, 10.786, 9.06], [-9.906, 7.17, 9.286], [-2.886, 7.17, 9.286], [-1.3, 3.682, 9.286], [-4.472, 10.659, 9.286], [-6.55, 10.526, 9.51], [-3.379, 3.549, 9.51], [-4.301, 8.639, 9.868], [-1.125, 1.662, 9.876], [-6.372, 8.498, 10.077], [0.648, 8.508, 10.092], [2.189, 4.969, 10.081], [-4.831, 4.968, 10.089], [-8.459, 8.359, 10.281], [-1.443, 8.362, 10.291], [0.748, 6.432, 10.531], [-6.269, 6.428, 10.562], [-6.516, 13.098, 11.037], [-3.366, 6.144, 11.05], [-1.194, 4.328, 11.3], [-4.369, 11.299, 11.316], [1.783, 3.986, 11.874], [-5.237, 3.975, 11.885], [-6.24, 9.034, 12.117], [0.779, 9.025, 12.13], [0.274, 5.416, 12.323], [-6.731, 5.382, 12.392], [-8.31, 8.919, 12.35], [-1.282, 8.921, 12.37], [-0.185, 1.84, 12.479], [-3.341, 8.812, 12.46], [-1.222, 6.891, 12.783], [-8.237, 6.877, 12.711], [3.782, 6.804, 13.152], [-3.268, 6.846, 13.19], [-4.838, 10.17, 13.172], [-1.66, 3.219, 13.178], [1.756, 6.693, 13.069], [-5.309, 6.732, 13.146], [-6.248, 11.69, 13.446], [-3.095, 4.745, 13.372], [-0.214, 4.392, 13.954], [-3.418, 11.287, 14.002], [-4.674, 5.672, 15.683], [-3.074, 8.35, 15.298], [-5.652, 9.173, 15.16], [-8.374, 9.32, 14.68], [-3.37, 13.818, 15.343], [-5.32, 11.931, 16.153], [-8.178, 11.929, 15.475], [-12.315, 9.828, 15.427], [-6.733, 14.475, 15.351], [-9.777, 14.363, 15.326], [-1.86, 5.904, 15.67], [-0.977, 9.951, 14.834], [-2.673, 4.356, 17.731], [-0.882, 8.356, 17.528], [-3.368, 7.212, 17.752], [-6.105, 6.936, 17.792], [-1.65, 11.017, 17.665], [-4.145, 9.909, 17.524], [-7.057, 9.792, 17.539], [-9.889, 9.984, 16.933], [-5.038, 14.396, 17.457], [-7.37, 12.728, 17.862], [-10.172, 12.561, 17.614], [-8.246, 15.418, 17.733], [-4.346, 5.705, 19.787], [-2.422, 9.194, 19.787], [-5.083, 8.612, 19.787], [-7.743, 8.031, 19.787], [-3.158, 12.101, 19.787], [-5.819, 11.52, 19.787], [-8.48, 10.938, 19.787], [-11.14, 10.357, 19.787], [-6.556, 14.427, 19.787], [-9.216, 13.846, 19.787], [-1.686, 6.286, 19.787], [0.239, 9.775, 19.787], [-2.648, 4.542, 21.825], [-0.724, 8.031, 21.825], [-3.384, 7.449, 21.825], [-6.045, 6.868, 21.825], [-1.46, 10.938, 21.825], [-4.12, 10.357, 21.825], [-6.781, 9.775, 21.825], [-9.442, 9.194, 21.825], [-4.857, 13.264, 21.825], [-7.518, 12.683, 21.825], [-10.178, 12.101, 21.825], [-8.254, 15.59, 21.825]]}, "notes_on_the_results": {"warnings": ["The first layer's atoms have moved sideways against one another by 0.9 Å in rms, so that layer has turned or rearranged under the rest of the film, and the results are for that structure. In PET-MAD this placing takes 1.90 J/m² to part, against a median of 1.86 for all 16."]}, "run_times": ["search of a film's placings with PET-MAD (120 atoms): 111 s on 16 vCPUs (AMD EPYC).", "r²SCAN+rVV10 relaxation of a slab, 6 runs (48 to 120 atoms): 55 to 1,068 s each on 16 vCPUs (AMD EPYC, Intel Xeon)."]}